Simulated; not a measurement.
{"formula": "BaMnAgP", "space_group": "P4/nmm", "property": "relaxed structure and formation energy", "method": {"name": "r²SCAN", "program": "dft", "known_error": "On magnetic metals in our tests, it missed measured formation enthalpies by 0.08 eV per atom and volumes by 2% on average. Its competing phases and elements may have used any of our builds. Put on one zero, their energies agreed within 0.13 meV per atom in nine of ten, but about one magnetic run in fifty ended in another state."}, "notes": ["A learned potential took the relaxation's first steps, and DFT finished it. No distortion of lower symmetry was looked for, except any that an order of spins or orbitals brings, so the crystal may be unstable against one.", "The hull is built from a list of measured and predicted phases of these elements, in the same method. Most of those were relaxed by a learned potential and then loosely by DFT, which in a few left the potential's cell as it was.", "In our tests the cohesive energies of 22 transition metals missed by 0.4 eV per atom on average, and a compound carries its elements' errors in proportion.", "The states at the Fermi level are averaged over about 0.1 eV.", "Our list of phases has no other structure of this formula, so none was compared.", "r²SCAN can give a metal moments that are too large, or that the real one lacks, and can choose the wrong order."], "structure": {"origin_choice": 2, "cell": {"a": 4.009, "c": 11.89}, "sites": [["Ba", "2c", 0.25, 0.25, 0.2607], ["Mn", "2a", 0.75, 0.25, 0], ["Ag", "2b", 0.75, 0.25, 0.5], ["P", "2c", 0.25, 0.25, 0.8828]], "relaxed_in": "r²SCAN", "before_relaxation": {"source": "a calculated one from the Alexandria database", "space_group": "P4/nmm", "origin_choice": 2, "cell": {"a": 3.861, "c": 12.129}, "sites": [["Ba", "2c", 0.25, 0.25, 0.2504], ["Mn", "2a", 0.75, 0.25, 0], ["Ag", "2b", 0.75, 0.25, 0.5], ["P", "2c", 0.25, 0.25, 0.8954]]}}, "values": {"formation_energy_eV_per_atom": -0.696, "energy_above_hull_meV_per_atom": 70, "cohesive_energy_eV_per_atom": 3.58, "band_gap_eV": 0.0, "states_at_fermi_level_per_eV_per_atom": 0.32, "unenhanced_sommerfeld_coefficient_mJ_per_K2_per_mol_of_atoms": 0.76, "density_g_per_cm3": 5.75, "volume_Å3_per_atom": 23.89, "magnetic_order": "antiferromagnetic", "kind_of_order_is_decided_in_this_method": true, "net_moment_μB_per_formula_unit": 0.0, "dimensions_of_bonding": 3, "is_polar": false, "nearest_neighbours_Å": {"Mn–P": 2.44, "Ag–Ag": 2.83, "Ba–P": 3.31}, "neighbours": {"Ba": "4 P at 3.31 Å and 4 Ag at 3.48 Å", "Mn": "4 P at 2.44 Å and 4 Mn at 2.83 Å [MnP₄ tetrahedron]", "Ag": "4 Ag at 2.83 Å and 4 Ba at 3.48 Å", "P": "4 Mn at 2.44 Å and 4 Ba at 3.31 Å [PMn₄Ba₄ square antiprism]"}, "shortest_distances_of_other_pairs_Å": {"Ba–Mn": 3.69}, "lowest_mixture_of_other_formulas": [{"formula": "BaMn2P2", "space_group": "I4/mmm", "share_of_atoms": 0.625, "formation_energy_eV_per_atom": -1.051, "structure_is_from": "the Materials Project"}, {"formula": "BaAg2", "space_group": "P6/mmm", "share_of_atoms": 0.375, "formation_energy_eV_per_atom": -0.291, "structure_is_from": "the Materials Project"}], "energy_above_that_mixture_meV_per_atom": 70}, "notes_on_the_results": {"notes": ["Through its 4 P, Ba shares edges with 4 Ba and 4 Mn, and corners with 4 Ba (Ba–P–Ba 118°) and 8 Mn. Through its 4 P, Mn shares edges with 4 Ba and 4 Mn, and corners with 8 Ba and 4 Mn (Mn–P–Mn 110°). That count leaves out Ag.", "The formation energy is relative to bcc Ba, antiferromagnetic δ-Mn (lower in r²SCAN than its usual form), fcc Ag and black P (measured enthalpies usually start from red P or else from white P, which lies higher).", "The BaAg₂ in the mixture lies 7 meV per atom below a measured form, which is in space group Imma (COD 2009180)."]}, "run_times": {"relaxation_and_ground_state": ["The learned potential PET-OMat, first guess at the structure, which DFT may not use (8 atoms): 9 s on 4 vCPUs (AMD EPYC).", "r²SCAN single point, 26 runs: from 8 s (8 atoms, 243 k-points, light settings) to 39 s (16 atoms, 98 k-points, spin-polarised, light settings) on 4 vCPUs, summing to 8.9 min.", "r²SCAN single point, 13 runs (spin-polarised): from 11 s (16 atoms, 100 k-points, light settings) to 41 s (32 atoms, 100 k-points, light settings) on 16 vCPUs (AMD EPYC), summing to 4.6 min.", "r²SCAN relaxation, 5 runs (spin-polarised): from 14 s (8 atoms, 196 k-points, 6 steps) to 1.9 min (32 atoms, 60 k-points, 7 steps) on 16 vCPUs (AMD EPYC), summing to 3.2 min.", "r²SCAN single point with band energies (8 atoms, 484 k-points, bands at 115 k-points, spin-polarised): 30 s on 16 vCPUs (AMD EPYC).", "Together these used 2.8 vCPU-hours."]}}